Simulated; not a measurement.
{"formula": "CuIn2Se3S", "space_group": "P1", "property": "optical response and colour of a metal", "method": {"name": "r²SCAN+rVV10", "program": "dft", "known_error": "In our tests on 21 metals, its reflectance near 633 nm missed the measured one by 4 percentage points in the median, but by 19 to 28 in copper, TiN and AuAl₂, and in an earlier test by 38 in VN."}, "notes": ["The spectrum is that of independent particles, without local fields or spin–orbit coupling. The free electrons' damping isn't calculated, but taken as 0.1 eV. The transitions between bands are smeared by 0.1 eV, and their lifetimes, which would smooth peaks and dips, are left out.", "A reflectance is a flat surface's at normal incidence, and the colour is that of its mirror reflection in daylight. They and ε are means over polarisations. The film is free-standing and has that mean ε, and the sunlight is AM1.5G. The sphere is far smaller than the wavelength, and a value for a range is a mean over photon energy.", "The lowest plasmon is taken as the first energy at which ε₁ rises through zero with an ε₂ under 2, or under 5 if that zero is sharp. The strongest peak of energy loss can lie far higher."], "values": {"unscreened_plasma_energy_of_free_electrons_eV": 2.49, "least_unscreened_plasma_energy_over_polarisations_eV": 2.32, "polarisation_of_plasmon_and_onset": "in the direction in which the crystal conducts best", "lowest_plasmon_eV": 1.31, "interband_onset_eV": null, "width_of_clear_window_above_plasmon_eV": 0.0, "reflectance_percent": {"450 nm": 29, "550 nm": 19, "633 nm": 15, "650 nm": 15}, "permittivity_at_633_nm": {"ε1": 5.0, "ε2": 0.99}, "interband_ε2": {"0.5 eV": 15, "0.75 eV": 7.8, "1 eV": 2.6, "1.25 eV": 1.3, "1.5 eV": 0.83, "2 eV": 0.9, "3 eV": 5.1, "5 eV": 8.8}, "colour_CIELAB": {"L*": 51, "a*": -1, "b*": -15, "C*": 15}, "sunlight_absorbed_by_an_opaque_piece_percent": 72, "daylight_through_a_10_nm_film_percent": 84, "width_of_hyperbolic_range_eV": 0.0, "absorption_of_a_small_sphere_in_water_um2_per_um3": {"400 to 700 nm": 4.8, "700 to 1350 nm": 14}, "mean_interband_ε2_from_800_to_2500_nm": 4.8}, "structure": {"cell": {"a": 5.543, "b": 5.551, "c": 6.858, "alpha": 66.82, "beta": 66.46, "gamma": 89.8}, "sites": [["Cu", "1a", 0, 0, 0], ["In", "1a", 0.5098, 0.4853, 0.0044], ["In", "1a", 0.7593, 0.2386, 0.5127], ["Se", "1a", 0.1411, 0.06, 0.2678], ["Se", "1a", 0.3426, 0.8582, 0.7431], ["Se", "1a", 0.6158, 0.6538, 0.2698], ["S", "1a", 0.9146, 0.3668, 0.7573]], "relaxed_in": "r²SCAN+rVV10", "starting_structure": "a calculated one from the Open Quantum Materials Database"}, "ground_state": {"method": "r²SCAN+rVV10", "program": "dft", "energy_above_hull_meV_per_atom": 70, "magnetic_order": "none"}, "notes_on_the_results": {"notes": ["The free electrons' plasma energy is 2.49 eV (2.6 at 15° from c, 2.5 at 27° from a and 2.3 at 47° from b). The plasmon is given for light polarised in the direction in which the crystal conducts best. With the transitions between bands, the lowest plasmon lies at 1.31 eV, where that polarisation's ε₁ rises through zero and ε₂, with the free electrons' part, is 1.6.", "Up to 8 eV, the mean ε₂ of the transitions between bands has a local peak of 8.9 at 6.0 eV. For light polarised in the direction in which the crystal conducts best, the ε₂ of the transitions between bands is already over 1 at 0.3 eV, the lowest energy that is looked at, so no onset is given. But it falls under 1 higher up. Counting only energies below 5 eV, it stays there longest from 1.46 eV, and that stretch ends at 2.48 eV. It is over 1 at the plasmon, so no clear window, in which it would stay under 1, opens there.", "At 633 nm, depending on the polarisation, the reflectance runs from 14 to 16%, a contrast of 3 points by the unrounded values.", "Between 0.5 and 5 eV, a small sphere of it in water absorbs with its most prominent peak at 1.09 eV, where its cross-section for each volume is 37 μm² per μm³ and ε is −3.4 + 2.4i for the polarisation that absorbs most. The sphere's plasmon needs ε₁ near −3.5 and a small ε₂.", "From 6.14 eV to 6.58 eV, ε₁ is negative for one polarisation and positive for another, and that is the widest of several such stretches. But to count as hyperbolic it has to be larger in size than ε₂ in both, and no such range is 0.05 eV wide. Within that stretch it comes nearest at 6.28 eV, where ε is −0.59 + 7.4i at 31° from b and 1.9 + 7.8i nearly perpendicular to the ab plane."]}, "run_times": {"this_property": ["r²SCAN+rVV10 single point with independent-particle optics (7 atoms, 392 k-points, 196-point k-mesh for the optics, 99 bands, k·p interpolation between the k-points): 64 s on 16 vCPUs (AMD EPYC)."]}}